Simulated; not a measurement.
{"formula": "NiPtGe2", "space_group": "Pmc2_1", "property": "Bader charges", "method": {"name": "r²SCAN, with Bader's analysis of the density", "program": "our DFT code", "known_error": "In our tests on over 100 crystals, our DFT code's and VASP's mean charges of an element differed by 0.01 e in the median, and by about 0.3 e at most, in perchlorates, where our DFT code's match a calculation with all the electrons."}, "notes": ["Sites are numbered by element in the order of the structure's list, and are given only where an element's atoms differ by 0.05 e or more.", "A Bader charge is not an oxidation state: in a salt it's usually smaller, and in an alloy it also counts how the atoms share the space.", "Our own script averages the atoms' charges, and gives any maximum of the density on a bond between two like atoms of a non-metal or metalloid to those atoms.", "Electrons between the atoms, as in an electride, count as an atom's unless the density has a maximum there.", "The values leave out spin–orbit coupling."], "caution": "The crystal's structure or ground state is in some doubt; see the notes after the results.", "values": {"mean_charges_e": {"Ni": -0.1, "Pt": -0.68, "Ge": 0.39}, "charges_of_unlike_sites_e": {"Ge1": 0.46, "Ge2": 0.32}, "mean_basin_volumes_Å3": {"Ni": 11.9, "Pt": 19.1, "Ge": 14.2}}, "structure": {"cell": {"a": 3.569, "b": 6.026, "c": 5.526}, "sites": [["Ni", "2a", 0, 0.0497, 0], ["Pt", "2b", 0.5, 0.4344, 0.0013], ["Ge", "2a", 0, 0.3159, 0.319], ["Ge", "2b", 0.5, 0.1433, 0.6941]], "relaxed_in": "r²SCAN", "starting_structure": "a calculated one from the Open Quantum Materials Database"}, "ground_state": {"method": "r²SCAN", "program": "our DFT code", "energy_above_hull_meV_per_atom": 9, "magnetic_order": "none"}, "notes_on_the_results": {"notes": ["The remaining notes are on the crystal's structure and ground state.", "The crystal lies 9 meV per atom above another structure of this formula, one from OQMD in space group P2_1/m."]}, "run_times": {"this_property": ["Our DFT code, r²SCAN single point with Bader charges (8 atoms, 672 k-points): 63 s on 4 vCPUs (AMD EPYC)."]}}